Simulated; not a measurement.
{"formula": "WNi14Ga", "space_group": "P4/mmm", "property": "electric field gradients and quadrupole couplings", "method": {"name": "r²SCAN", "program": "our DFT code", "known_error": "In our tests on 74 crystals, none a known magnet or with a U, 83 quadrupole couplings lay typically 10% from the measured ones, but small ones can be far off, and in four salts with nearly degenerate d orbitals Fe's Mössbauer splittings were mostly 1.6 to 3 times too large."}, "notes": ["The gradients are for atoms at rest. Vzz is the tensor's principal value of largest size. A coupling is the size of eQVzz/h, for the isotope's tabulated quadrupole moment Q (Stone, IAEA, INDC(NDS)-0833, 2021). A site's number counts its element's sites in the structure's order.", "Spin–orbit coupling is left out, which can move the gradients at and beside W. In our tests it moved some heavy elements' by next to nothing, and Bi's in Bi₂Se₃ by over half.", "We haven't compared a gradient at W with measurement, so the known error doesn't cover it.", "The gradients are those of the magnetic state, whose order, uneven filling of the orbitals or slight distortion can give a site a gradient or an asymmetry that the structure's symmetry forbids. Where it makes a site's atoms differ, the largest is given. An NQR line leaves out the hyperfine field of that order, which would split it.", "The remaining notes are on the crystal's structure and ground state.", "r²SCAN can give a metal moments that are too large, or that the real one lacks, and can choose the wrong order."], "caution": "Some of these results are doubtful; see the notes after them.", "values": {"sites": {"W": {"Vzz_1e21_V_per_m2": -5.25, "asymmetry": 0.0}, "Ni1": {"Vzz_1e21_V_per_m2": 3.28, "asymmetry": 0.0, "isotope": "61Ni", "quadrupole_coupling_size_MHz": 12.8, "highest_NQR_line_MHz": 6.42}, "Ni2": {"Vzz_1e21_V_per_m2": -2.54, "asymmetry": 0.0, "isotope": "61Ni", "quadrupole_coupling_size_MHz": 9.94, "highest_NQR_line_MHz": 4.97}, "Ni3": {"Vzz_1e21_V_per_m2": -2.12, "asymmetry": 0.11, "isotope": "61Ni", "quadrupole_coupling_size_MHz": 8.3, "highest_NQR_line_MHz": 4.16}, "Ni4": {"Vzz_1e21_V_per_m2": -3.19, "asymmetry": 0.96, "isotope": "61Ni", "quadrupole_coupling_size_MHz": 12.5, "highest_NQR_line_MHz": 7.14}, "Ni5": {"Vzz_1e21_V_per_m2": 0.9, "asymmetry": 0.05, "isotope": "61Ni", "quadrupole_coupling_size_MHz": 3.52, "highest_NQR_line_MHz": 1.76}, "Ga": {"Vzz_1e21_V_per_m2": -0.6, "asymmetry": 0.0, "Vzz_axis": "along c", "isotope": "69Ga", "quadrupole_coupling_size_MHz": 2.48, "highest_NQR_line_MHz": 1.24}}}, "structure": {"cell": {"a": 4.997, "c": 7.008}, "sites": [["W", "1a", 0, 0, 0], ["Ni", "1b", 0, 0, 0.5], ["Ni", "1d", 0.5, 0.5, 0.5], ["Ni", "2e", 0, 0.5, 0.5], ["Ni", "2f", 0, 0.5, 0], ["Ni", "8r", 0.2502, 0.2502, 0.2546], ["Ga", "1c", 0.5, 0.5, 0]], "relaxed_in": "r²SCAN", "starting_structure": "a calculated one from the Alexandria database"}, "ground_state": {"method": "r²SCAN", "program": "our DFT code", "energy_above_hull_meV_per_atom": 40, "magnetic_order": "ferromagnetic", "kind_of_order_is_decided_in_this_method": false}, "notes_on_the_results": {"notes": ["By Löwdin's projections, Ga's p orbital along the axis of Vzz holds 0.96 electrons, and the two across it 0.94 each on average. These counts move charge from anions to cations, so they compare only between sites with like neighbours, and to about 0.03 electron. In our tests an imbalance of under 0.2 electron followed the gradient poorly.", "The gradient at Ni1, Ni2, Ni3, Ni4 and Ni5 is less sure than the known error says. In our repeats of gradients over 0.3 × 10²¹ V/m² that passed our other checks, our DFT code's and VASP's sizes differed by over a quarter at 17 of 48 sites of Ni and 12 of 44 of Ir, against 4% of all others.", "At W, Ni1, Ni2, Ni3, Ni4 and Ni5, a coarser mesh of k-points may change the gradient by up to a quarter, or by 0.04 × 10²¹ V/m² where it is small.", "Where the asymmetry is near 1, Vzz's sign and axis say little.", "The remaining notes are on the crystal's structure and ground state.", "The magnetic order is undecided, since the lowest states are too close to rank with confidence."]}, "run_times": {"this_property": ["Our DFT code, r²SCAN single point with electric field gradients, 2 runs (16 atoms, spin-polarised): 70 s (490 k-points) and 2.6 min (1,134 k-points) on 16 vCPUs (Intel Xeon).", "Our DFT code, r²SCAN single point (16 atoms, 1,176 k-points, spin-polarised): 63 s on 16 vCPUs (AMD EPYC).", "Together these used 77 vCPU-minutes."]}}